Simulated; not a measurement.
{"formula": "ScTiRh", "space_group": "P4/nmm", "property": "optical response and colour of a metal", "method": {"name": "r²SCAN", "program": "dft", "known_error": "In our tests on 21 metals, its reflectance near 633 nm missed the measured one by 4 percentage points in the median, but by 19 to 28 in copper, TiN and AuAl₂, and in an earlier test by 38 in VN."}, "notes": ["The spectrum is that of independent particles, without local fields or spin–orbit coupling. The free electrons' damping isn't calculated, but taken as 0.1 eV. The transitions between bands are smeared by 0.1 eV, and their lifetimes, which would smooth peaks and dips, are left out.", "A reflectance is a flat surface's at normal incidence, and the colour is that of its mirror reflection in daylight. They and ε are means over polarisations. The film is free-standing and has that mean ε, and the sunlight is AM1.5G. The sphere is far smaller than the wavelength, and a value for a range is a mean over photon energy. The dip is the lowest clear local minimum from 390 to 750 nm, and its place is only rough.", "These are the figures of the magnetic order that is given, and can change much with that order. The plasma energy and colour can be far off if the moments are false.", "The lowest plasmon is taken as the first energy at which ε₁ rises through zero with an ε₂ under 2, or under 5 if that zero is sharp. The strongest peak of energy loss can lie far higher. Over 8 eV ε₁ often grazes zero, so the plasmon can be many eV wide, and another zero could have counted. Its energy hasn't been tested against measurement.", "The remaining notes are on the crystal's structure and ground state.", "r²SCAN can give a metal moments that are too large, or that the real one lacks, and can choose the wrong order."], "caution": "The crystal's structure or ground state is in some doubt; see the notes after the results.", "structure": {"origin_choice": 2, "cell": {"a": 3.133, "c": 10.463}, "sites": [["Sc", "2c", 0.25, 0.25, 0.1122], ["Ti", "2c", 0.25, 0.25, 0.4169], ["Rh", "2c", 0.25, 0.25, 0.7262]], "relaxed_in": "r²SCAN", "starting_structure": "a calculated one from the Alexandria database"}, "values": {"unscreened_plasma_energy_of_free_electrons_eV": 3.11, "least_unscreened_plasma_energy_over_polarisations_eV": 2.25, "polarisation_of_plasmon_and_onset": "across c", "lowest_plasmon_eV": 12.26, "interband_onset_eV": null, "reflectance_percent": {"450 nm": 46, "550 nm": 58, "633 nm": 61, "650 nm": 60}, "permittivity_at_633_nm": {"ε1": -2.8, "ε2": 28}, "dip_in_reflectance": {"wavelength_nm": 720, "reflectance_percent": 57}, "interband_ε2": {"0.5 eV": 74, "0.75 eV": 49, "1 eV": 42, "1.25 eV": 31, "1.5 eV": 28, "2 eV": 27, "3 eV": 12, "5 eV": 9.9}, "plasmonic_quality_−ε1/ε2_at_633_nm": 0.1, "colour_CIELAB": {"L*": 80, "a*": 0, "b*": 11, "C*": 11}, "sunlight_absorbed_by_an_opaque_piece_percent": 42, "daylight_through_a_10_nm_film_percent": 23, "width_of_hyperbolic_range_eV": 0.0, "absorption_of_a_small_sphere_in_water_um2_per_um3": {"400 to 700 nm": 16, "700 to 1350 nm": 4.6}, "mean_interband_ε2_from_800_to_2500_nm": 42}, "ground_state": {"method": "r²SCAN", "program": "dft", "energy_above_hull_meV_per_atom": 80, "magnetic_order": "ferromagnetic", "kind_of_order_is_decided_in_this_method": false}, "notes_on_the_results": {"notes": ["The free electrons' plasma energy is 3.11 eV (3.5 across c and 2.3 along c). The plasmon is given for light polarised across c, where the crystal conducts best. That polarisation's ε₁ first rises through zero at 1.47 eV, but with an ε₂ of 26 that is too damped to count as a plasmon. The lowest zero that is sharp, or has little loss, is the plasmon at 12.26 eV.", "Up to 8 eV, the mean ε₂ of the transitions between bands has a local peak of 17 at 3.8 eV. For light polarised across c, the ε₂ of the transitions between bands is already over 1 at 0.3 eV, the lowest energy that is looked at, so no onset is given. A clear window, in which it stays under 1 just above the plasmon, is looked for only where the plasmon lies under 5 eV.", "At 633 nm, depending on the polarisation, it reflects 62% across c and 58% along c, a contrast of 4 points.", "The absorption of a small sphere of it in water has no strong, clear peak between 0.5 and 5 eV, but rises to 53 μm² per μm³ by 5 eV. The sphere's plasmon needs ε₁ near −3.5 and a small ε₂.", "From 0.31 eV to 1.46 eV, ε₁ is negative for one polarisation and positive for another, and that is the widest of several such stretches. But to count as hyperbolic it has to be larger in size than ε₂ in both, and no such range is 0.05 eV wide. Within that stretch it comes nearest at 0.56 eV, where ε is −25 + 81i across c and 24 + 43i along c.", "The remaining notes are on the crystal's structure and ground state.", "The magnetic order is undecided, since a rougher run with opposed spins, which are slight within the atomic spheres, ended near or below parallel spins and wasn't followed up."]}, "run_times": {"this_property": ["r²SCAN single point with independent-particle optics (6 atoms, 1,024 k-points, 103 bands, k·p interpolation between the k-points, spin-polarised): 3.4 min on 4 vCPUs (Intel Xeon)."]}}